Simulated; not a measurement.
{"material": "ScPd on Ga₂AsP(110)", "family": "metallic compounds on III–V and II–VI semiconductors", "design": {"semiconductor": "Ga2AsP", "face": "(110)", "contact": "ScPd"}, "name": "ScPd on Ga₂AsP(110)", "semiconductor": "Ga2AsP", "semiconductor_face": "(110)", "contact": "ScPd", "contact_structure": "relaxed from COD 1523179", "contact_space_group": "Pm-3m", "spin": "none, so any magnetic order is left out", "terminating_element": null, "segregated_element": null, "method": "Periodic cells of alternating semiconductor and contact, each with two interfaces and its own orientation of the contact, which takes the strain. The learned potential PET-MAD chose each cell's endings and arrangement. Our DFT code then relaxed all but the semiconductor's middle in r²SCAN (PAW, 480 eV). A barrier joins r²SCAN's Fermi level to the bulk's HSE06 band edges through the electrostatic potential in that middle, with spin–orbit coupling in the valence edge. It and the interface energy are means of the cell's two interfaces. The interface energy is against the bulk semiconductor and the strained contact, whose strain energy is the learned potential's, at the chemical potentials given, and against the pure element for any added atoms. A relaxation has settled once its forces are under 0.12 eV/Å and the next step promises under 0.03 eV, or once they are under 0.35 eV/Å and two steps have gained under 0.03 eV.", "check_against_measurements": {"summary": "This method failed its comparison with measurements on such contacts. Against 47 published barriers of cleanly laid contacts on III–V crystals, nearly all pure metals and two on an antimony-covered face, it was 0.30 eV off (root mean square), and 0.19 eV too low on average. The difference between two contacts on one crystal was 0.22 eV off, which is worse than the 0.17 eV of predicting none, though the difference between two semiconductors under one metal did beat that. These compounds, the ordered alloys and interface energies are unchecked. So these values are this method's, and aren't known to be a real contact's.", "properties": {}}, "notes": ["arsenic's chemical potential is against its layers as r²SCAN relaxed them, which lie much further apart than in grey arsenic", "every interface is clean and at 0 K; the search lets the outer 3 to 4 Å of each crystal mix, which for a reactive metal can take up most or all of the contact, as that may be only 11 Å thick", "the search is short and can miss the lowest arrangement, and the barriers have no image lowering or band bending", "the k-mesh is shifted to leave out the zone's centre, so states at a band's very edge aren't sampled; a negative barrier means that the Fermi level lies in the band, and its size is rough", "VASP supplied the band edges' small steps from the k-mesh to the true extrema, and the spin–orbit shift", "Ga₂AsP is an ordered crystal, which stands for the alloy with equal parts"], "caution": "Some of these results are doubtful; see the notes after them.", "electron_barrier_eV": 0.8, "hole_barrier_eV": 1.01, "hse06_band_gap_eV": 1.81, "interface_energy_J_per_m2": 0.09, "values_are": "means over the cells", "cells_without_a_result": 0, "barrier_standard_error_eV": 0.07, "barrier_standard_error_is": "from the 0.14 eV by which such a contact's cells usually scatter", "chemical_potentials_against_the_elements_eV": {"Ga": -0.32, "As": -0.64, "P": -0.64, "Sc": -0.93, "Pd": -0.93}, "cells": [{"contact_face": "(100)", "contact_strains_percent": [5.8, -4.7], "area_angstrom2": 87.4, "formula": "As28Ga53P32Pd32Sc39", "electron_barrier_eV": 0.7, "hole_barrier_eV": 1.1, "interface_energy_J_per_m2": -0.01, "rough_electron_barriers_at_the_semiconductors_upper_and_lower_faces_from_the_field_in_its_middle_eV": [0.6, 0.81], "k_mesh": [4, 2, 1], "largest_force_eV_per_angstrom": 0.051, "relaxation_settled": true, "thickest_mixed_layer_angstrom": 2.1, "contact_atoms": 71, "contact_atoms_over_3.6_angstrom_from_the_semiconductors": 43, "structure_from_the_learned_potential": {"lattice_angstrom": [[3.93, 5.561, 0.0], [-11.791, 5.561, 0.0], [-1.866, -2.357, 42.382]], "species": ["Sc", "Sc", "Sc", "Sc", "Sc", "Sc", "Sc", "Sc", "Pd", "Pd", "Pd", "Pd", "Pd", "Pd", "Pd", "Pd", "Sc", "Ga", "Sc", "Sc", "Sc", "Sc", "Sc", "Sc", "P", "P", "P", "P", "As", "As", "As", "As", "Ga", "Ga", "Ga", "Ga", "Ga", "Ga", "P", "P", "P", "Ga", "P", "Ga", "Ga", "Ga", "Ga", "Ga", "As", "As", "As", "As", "Ga", "P", "Ga", "P", "Ga", "P", "Ga", "P", "As", "Ga", "As", "Ga", "As", "Ga", "As", "Ga", "Ga", "P", "Ga", "P", "Ga", "P", "Ga", "P", "As", "Ga", "As", "Ga", "As", "Ga", "As", "Ga", "Ga", "P", "Ga", "P", "Ga", "P", "Ga", "P", "As", "Ga", "As", "Ga", "As", "Ga", "As", "Ga", "Ga", "P", "Ga", "P", "Ga", "P", "Ga", "P", "As", "As", "As", "As", "Ga", "Ga", "Ga", "Ga", "Ga", "P", "Ga", "Ga", "Ga", "P", "P", "P", "As", "Ga", "Ga", "Ga", "Ga", "As", "As", "As", "Sc", "P", "P", "Sc", "Sc", "P", "Sc", "Sc", "Sc", "Sc", "Sc", "P", "Pd", "Pd", "Pd", "Pd", "Pd", "Pd", "Pd", "Pd", "Sc", "Sc", "Sc", "Sc", "Sc", "Sc", "Sc", "Sc", "Pd", "Pd", "Pd", "Pd", "Pd", "Pd", "Pd", "Pd", "Sc", "Sc", "Sc", "Sc", "Sc", "Sc", "Sc", "Sc", "Pd", "Pd", "Pd", "Pd", "Pd", "Pd", "Pd", "Pd"], "cartesian_positions_angstrom": [[-3.97, 7.89, -18.329], [-3.554, 2.712, -18.257], [-8.313, 7.052, -17.986], [0.805, 3.313, -18.035], [-6.48, 9.912, -17.787], [2.748, 6.162, -17.811], [-5.749, 5.18, -17.663], [-1.644, 5.511, -17.72], [-1.834, 8.234, -16.708], [-6.158, 7.769, -16.376], [-8.037, 4.364, -16.325], [-10.619, 6.704, -16.389], [-8.738, 9.138, -16.291], [-1.269, 2.981, -16.285], [0.715, 5.182, -16.229], [-3.677, 4.492, -16.081], [-3.841, 7.066, -15.236], [-8.087, 6.68, -15.096], [0.227, 7.401, -15.106], [3.348, 5.609, -14.49], [0.84, 3.188, -14.412], [-5.964, 4.416, -14.196], [-5.628, 9.65, -14.117], [-1.98, 4.744, -13.924], [-1.574, 2.184, -13.786], [-5.999, 7.013, -13.761], [-1.861, 7.302, -13.644], [-9.962, 6.59, -13.601], [-7.934, 9.728, -12.058], [-7.851, 4.179, -11.923], [-3.936, 4.349, -11.904], [0.076, 4.306, -11.902], [-9.805, 8.155, -11.703], [-5.942, 8.215, -11.669], [-1.917, 8.334, -11.55], [-1.94, 2.896, -11.544], [-7.872, 11.095, -9.961], [-7.884, 5.555, -9.895], [-1.916, 1.401, -9.771], [-9.85, 6.872, -9.772], [-5.929, 6.917, -9.758], [-3.921, 5.64, -9.855], [-1.919, 6.928, -9.717], [0.074, 5.633, -9.85], [-9.83, 8.267, -7.834], [-5.909, 8.3, -7.826], [-1.945, 2.758, -7.817], [-1.943, 8.309, -7.797], [-7.878, 9.719, -7.925], [-7.859, 4.152, -7.89], [0.028, 4.177, -7.887], [-3.917, 4.188, -7.881], [-7.862, 5.593, -5.907], [-5.901, 6.942, -5.891], [-3.926, 5.609, -5.895], [-1.956, 6.942, -5.876], [-0.005, 0.027, -5.919], [-9.829, 6.928, -5.889], [0.012, 5.605, -5.898], [-1.956, 1.387, -5.89], [-7.861, 4.171, -3.931], [-5.896, 8.293, -3.931], [-3.93, 4.171, -3.931], [-1.965, 8.293, -3.931], [-7.861, 9.732, -3.931], [-9.826, 8.293, -3.931], [0.0, 4.171, -3.931], [-1.965, 2.732, -3.931], [-7.861, 5.61, -1.965], [-5.896, 6.951, -1.965], [-3.93, 5.61, -1.965], [-1.965, 6.951, -1.965], [0.0, 0.049, -1.965], [-9.826, 6.951, -1.965], [0.0, 5.61, -1.965], [-1.965, 1.39, -1.965], [-7.861, 4.171, 0.0], [-5.896, 8.293, 0.0], [-3.93, 4.171, 0.0], [-1.965, 8.293, 0.0], [-7.861, 9.732, 0.0], [-9.826, 8.293, 0.0], [0.0, 4.171, 0.0], [-1.965, 2.732, 0.0], [-7.861, 5.61, 1.965], [-5.896, 6.951, 1.965], [-3.93, 5.61, 1.965], [-1.965, 6.951, 1.965], [0.0, 0.049, 1.965], [-9.826, 6.951, 1.965], [0.0, 5.61, 1.965], [-1.965, 1.39, 1.965], [-7.861, 4.171, 3.931], [-5.896, 8.293, 3.931], [-3.93, 4.171, 3.931], [-1.965, 8.293, 3.931], [-7.861, 9.732, 3.931], [-9.826, 8.293, 3.931], [0.0, 4.171, 3.931], [-1.965, 2.732, 3.931], [-7.862, 5.614, 5.897], [-5.891, 6.958, 5.913], [-3.943, 5.608, 5.868], [-1.979, 6.929, 5.864], [-0.004, 0.024, 5.91], [-9.836, 6.936, 5.888], [-0.003, 5.591, 5.908], [-1.967, 1.374, 5.903], [-3.968, 4.131, 7.804], [-7.855, 9.687, 7.902], [-0.013, 4.164, 7.906], [-7.843, 4.22, 7.918], [-2.001, 8.278, 7.781], [-9.846, 8.285, 7.82], [-5.858, 8.317, 7.857], [-1.972, 2.727, 7.846], [-3.932, 5.502, 9.778], [-2.031, 6.879, 9.69], [-7.898, 11.118, 9.869], [-0.026, 5.591, 9.889], [-7.833, 5.723, 9.865], [-1.956, 1.332, 9.785], [-9.872, 6.935, 9.782], [-5.832, 7.02, 9.897], [-3.818, 3.774, 11.61], [-2.101, 8.204, 11.595], [-9.918, 8.325, 11.643], [-5.91, 8.58, 11.741], [-1.847, 2.292, 11.915], [-8.037, 9.908, 12.019], [-0.106, 4.286, 11.998], [-7.734, 4.498, 12.001], [-5.047, 5.553, 13.026], [-2.624, 6.641, 13.366], [-10.289, 6.964, 13.601], [-2.166, 4.225, 13.996], [-0.268, 7.252, 14.072], [-5.811, 7.71, 13.952], [-6.544, 10.082, 14.462], [1.264, 3.834, 14.411], [-0.956, 1.136, 14.453], [-3.466, 8.79, 14.446], [-8.021, 6.8, 14.732], [-4.695, 4.094, 15.085], [-3.659, 6.17, 15.824], [-10.398, 6.964, 16.23], [-8.498, 9.561, 16.246], [0.921, 5.938, 16.169], [-0.854, 3.267, 16.192], [-5.973, 7.927, 16.401], [-8.258, 4.815, 16.51], [-1.93, 8.202, 16.568], [-5.737, 5.244, 17.485], [-3.345, 2.982, 17.346], [-1.501, 5.732, 17.486], [-0.87, 0.976, 17.778], [1.107, 3.762, 17.883], [-8.243, 7.253, 17.94], [-6.431, 10.093, 17.959], [-3.936, 7.957, 18.177], [-8.582, 9.571, 19.635], [0.791, 6.201, 19.288], [-1.556, 8.225, 19.417], [-8.072, 4.951, 19.483], [-10.473, 6.997, 19.572], [-1.192, 3.354, 19.309], [-3.611, 5.231, 19.304], [-6.139, 7.517, 19.62], [-0.923, 0.929, 21.051], [-3.327, 2.959, 20.982], [-5.824, 4.994, 20.879], [-8.234, 7.203, 21.332], [0.959, 3.758, 21.195], [-1.432, 5.819, 20.86], [-3.899, 7.739, 21.372], [-6.31, 10.034, 21.126], [-8.6, 9.753, 22.775], [0.746, 6.207, 22.628], [-1.593, 8.374, 22.69], [-8.003, 4.649, 22.616], [-10.565, 7.045, 22.82], [-1.245, 3.347, 22.78], [-3.58, 5.167, 22.536], [-6.083, 7.999, 22.964]]}, "structure_relaxed_in_r2scan": {"lattice_angstrom": [[3.93, 5.561, 0.0], [-11.791, 5.561, 0.0], [-1.859, -2.331, 42.441]], "species": ["Sc", "Sc", "Sc", "Sc", "Sc", "Sc", "Sc", "Sc", "Pd", "Pd", "Pd", "Pd", "Pd", "Pd", "Pd", "Pd", "Sc", "Ga", "Sc", "Sc", "Sc", "Sc", "Sc", "Sc", "P", "P", "P", "P", "As", "As", "As", "As", "Ga", "Ga", "Ga", "Ga", "Ga", "Ga", "P", "P", "P", "Ga", "P", "Ga", "Ga", "Ga", "Ga", "Ga", "As", "As", "As", "As", "Ga", "P", "Ga", "P", "Ga", "P", "Ga", "P", "As", "Ga", "As", "Ga", "As", "Ga", "As", "Ga", "Ga", "P", "Ga", "P", "Ga", "P", "Ga", "P", "As", "Ga", "As", "Ga", "As", "Ga", "As", "Ga", "Ga", "P", "Ga", "P", "Ga", "P", "Ga", "P", "As", "Ga", "As", "Ga", "As", "Ga", "As", "Ga", "Ga", "P", "Ga", "P", "Ga", "P", "Ga", "P", "As", "As", "As", "As", "Ga", "Ga", "Ga", "Ga", "Ga", "P", "Ga", "Ga", "Ga", "P", "P", "P", "As", "Ga", "Ga", "Ga", "Ga", "As", "As", "As", "Sc", "P", "P", "Sc", "Sc", "P", "Sc", "Sc", "Sc", "Sc", "Sc", "P", "Pd", "Pd", "Pd", "Pd", "Pd", "Pd", "Pd", "Pd", "Sc", "Sc", "Sc", "Sc", "Sc", "Sc", "Sc", "Sc", "Pd", "Pd", "Pd", "Pd", "Pd", "Pd", "Pd", "Pd", "Sc", "Sc", "Sc", "Sc", "Sc", "Sc", "Sc", "Sc", "Pd", "Pd", "Pd", "Pd", "Pd", "Pd", "Pd", "Pd"], "cartesian_positions_angstrom": [[-4.04, 7.972, -18.416], [-3.491, 2.744, -18.31], [-8.256, 7.15, -18.019], [0.731, 3.269, -18.041], [-6.473, 9.989, -17.783], [2.747, 6.183, -17.81], [-5.746, 5.257, -17.677], [-1.665, 5.559, -17.745], [-1.84, 8.301, -16.841], [-6.179, 7.916, -16.298], [-8.018, 4.454, -16.364], [-10.531, 6.709, -16.318], [-8.774, 9.224, -16.302], [-1.26, 2.992, -16.249], [0.693, 5.184, -16.306], [-3.662, 4.499, -16.1], [-3.788, 7.123, -15.348], [-8.062, 6.746, -15.106], [0.183, 7.346, -15.191], [3.408, 5.602, -14.451], [0.814, 3.225, -14.411], [-5.908, 4.427, -14.276], [-5.54, 9.711, -14.135], [-2.105, 4.722, -13.875], [-1.622, 2.151, -13.793], [-5.92, 7.029, -13.79], [-1.876, 7.284, -13.638], [-9.932, 6.623, -13.581], [-7.923, 9.716, -12.043], [-7.835, 4.177, -11.908], [-3.963, 4.299, -11.851], [0.038, 4.279, -11.894], [-9.824, 8.176, -11.692], [-5.927, 8.204, -11.7], [-1.94, 8.308, -11.556], [-1.963, 2.846, -11.548], [-7.87, 11.081, -9.965], [-7.878, 5.558, -9.899], [-1.922, 1.373, -9.753], [-9.85, 6.875, -9.767], [-5.927, 6.921, -9.758], [-3.93, 5.634, -9.844], [-1.931, 6.915, -9.704], [0.058, 5.618, -9.853], [-9.832, 8.258, -7.834], [-5.909, 8.292, -7.83], [-1.947, 2.741, -7.818], [-1.95, 8.297, -7.795], [-7.878, 9.714, -7.914], [-7.86, 4.153, -7.887], [0.022, 4.167, -7.881], [-3.919, 4.177, -7.871], [-7.861, 5.591, -5.914], [-5.897, 6.942, -5.882], [-3.926, 5.604, -5.901], [-1.957, 6.94, -5.864], [-0.005, 0.025, -5.925], [-9.828, 6.93, -5.879], [0.01, 5.6, -5.905], [-1.958, 1.384, -5.878], [-7.861, 4.171, -3.931], [-5.896, 8.293, -3.931], [-3.93, 4.171, -3.931], [-1.965, 8.293, -3.931], [-7.861, 9.732, -3.931], [-9.826, 8.293, -3.931], [0.0, 4.171, -3.931], [-1.965, 2.732, -3.931], [-7.861, 5.61, -1.965], [-5.896, 6.951, -1.965], [-3.93, 5.61, -1.965], [-1.965, 6.951, -1.965], [0.0, 0.049, -1.965], [-9.826, 6.951, -1.965], [0.0, 5.61, -1.965], [-1.965, 1.39, -1.965], [-7.861, 4.171, 0.0], [-5.896, 8.293, 0.0], [-3.93, 4.171, 0.0], [-1.965, 8.293, 0.0], [-7.861, 9.732, 0.0], [-9.826, 8.293, 0.0], [0.0, 4.171, 0.0], [-1.965, 2.732, 0.0], [-7.861, 5.61, 1.965], [-5.896, 6.951, 1.965], [-3.93, 5.61, 1.965], [-1.965, 6.951, 1.965], [0.0, 0.049, 1.965], [-9.826, 6.951, 1.965], [0.0, 5.61, 1.965], [-1.965, 1.39, 1.965], [-7.861, 4.171, 3.931], [-5.896, 8.293, 3.931], [-3.93, 4.171, 3.931], [-1.965, 8.293, 3.931], [-7.861, 9.732, 3.931], [-9.826, 8.293, 3.931], [0.0, 4.171, 3.931], [-1.965, 2.732, 3.931], [-7.857, 5.617, 5.904], [-5.884, 6.96, 5.896], [-3.937, 5.606, 5.876], [-1.973, 6.934, 5.86], [-0.007, 0.028, 5.914], [-9.834, 6.94, 5.879], [-0.003, 5.591, 5.916], [-1.969, 1.381, 5.898], [-3.961, 4.147, 7.812], [-7.857, 9.693, 7.885], [-0.02, 4.162, 7.902], [-7.839, 4.225, 7.913], [-1.994, 8.282, 7.786], [-9.846, 8.283, 7.82], [-5.855, 8.318, 7.844], [-1.98, 2.718, 7.86], [-3.931, 5.533, 9.794], [-2.018, 6.901, 9.693], [-7.903, 11.112, 9.867], [-0.029, 5.587, 9.904], [-7.822, 5.73, 9.874], [-1.966, 1.323, 9.775], [-9.873, 6.932, 9.763], [-5.834, 7.038, 9.866], [-3.816, 3.793, 11.573], [-2.096, 8.244, 11.598], [-9.934, 8.32, 11.636], [-5.933, 8.579, 11.728], [-1.863, 2.288, 11.931], [-8.058, 9.91, 12.003], [-0.118, 4.285, 12.0], [-7.754, 4.502, 12.001], [-5.053, 5.566, 12.997], [-2.637, 6.639, 13.289], [-10.26, 6.953, 13.561], [-2.22, 4.246, 14.014], [-0.322, 7.183, 14.208], [-5.825, 7.728, 13.921], [-6.572, 10.081, 14.486], [1.289, 3.853, 14.4], [-0.943, 1.174, 14.501], [-3.451, 8.756, 14.453], [-8.0, 6.717, 14.708], [-4.726, 4.11, 15.082], [-3.64, 6.165, 15.814], [-10.368, 7.012, 16.17], [-8.488, 9.56, 16.26], [0.992, 5.897, 16.201], [-0.791, 3.31, 16.168], [-5.95, 7.957, 16.384], [-8.256, 4.788, 16.497], [-1.958, 8.236, 16.621], [-5.724, 5.272, 17.479], [-3.316, 2.97, 17.284], [-1.48, 5.748, 17.472], [-0.797, 1.01, 17.802], [1.156, 3.781, 17.919], [-8.228, 7.236, 17.931], [-6.435, 10.096, 17.971], [-3.975, 7.957, 18.232], [-8.571, 9.467, 19.654], [0.805, 6.213, 19.268], [-1.554, 8.227, 19.417], [-8.061, 4.961, 19.465], [-10.42, 7.048, 19.653], [-1.184, 3.403, 19.252], [-3.589, 5.196, 19.265], [-6.15, 7.536, 19.734], [-0.907, 0.923, 21.05], [-3.287, 2.986, 20.956], [-5.81, 4.962, 20.888], [-8.247, 7.174, 21.407], [0.918, 3.764, 21.229], [-1.425, 5.843, 20.882], [-3.918, 7.665, 21.468], [-6.311, 10.055, 21.144], [-8.605, 9.801, 22.771], [0.765, 6.253, 22.521], [-1.552, 8.371, 22.714], [-7.964, 4.564, 22.545], [-10.588, 7.124, 22.914], [-1.269, 3.319, 22.89], [-3.565, 5.113, 22.57], [-6.11, 8.099, 23.011]]}}, {"contact_face": "(100)", "contact_strains_percent": [3.4, -2.5], "area_angstrom2": 65.6, "formula": "As21Ga36P22Pd24Sc30", "electron_barrier_eV": 0.91, "hole_barrier_eV": 0.9, "interface_energy_J_per_m2": 0.16, "rough_electron_barriers_at_the_semiconductors_upper_and_lower_faces_from_the_field_in_its_middle_eV": [0.8, 1.02], "k_mesh": [4, 4, 1], "largest_force_eV_per_angstrom": 0.054, "relaxation_settled": true, "thickest_mixed_layer_angstrom": 0.0, "contact_atoms": 54, "contact_atoms_over_3.6_angstrom_from_the_semiconductors": 35, "structure_from_the_learned_potential": {"lattice_angstrom": [[3.93, 5.561, 0.0], [-7.861, 5.561, 0.0], [1.248, 1.719, 40.882]], "species": ["Sc", "Sc", "Sc", "Sc", "Sc", "Sc", "Pd", "Pd", "Pd", "Pd", "Pd", "Pd", "Sc", "Sc", "Sc", "Sc", "Sc", "Sc", "As", "P", "As", "As", "P", "P", "P", "Ga", "Ga", "Ga", "Ga", "Ga", "Ga", "As", "As", "As", "Ga", "P", "Ga", "P", "Ga", "P", "As", "Ga", "As", "Ga", "As", "Ga", "Ga", "P", "Ga", "P", "Ga", "P", "As", "Ga", "As", "Ga", "As", "Ga", "Ga", "P", "Ga", "P", "Ga", "P", "As", "Ga", "As", "Ga", "As", "Ga", "Ga", "P", "Ga", "P", "Ga", "P", "As", "As", "As", "Ga", "Ga", "Ga", "P", "Ga", "Ga", "P", "Ga", "P", "Ga", "Ga", "Ga", "As", "As", "As", "P", "P", "P", "Sc", "Sc", "Sc", "Sc", "Sc", "Sc", "Pd", "Pd", "Pd", "Pd", "Pd", "Pd", "Sc", "Sc", "Sc", "Sc", "Sc", "Sc", "Pd", "Pd", "Pd", "Pd", "Pd", "Pd", "Sc", "Sc", "Sc", "Sc", "Sc", "Sc", "Pd", "Pd", "Pd", "Pd", "Pd", "Pd"], "cartesian_positions_angstrom": [[-1.192, 5.786, -16.495], [-5.824, 4.826, -16.481], [1.248, 3.835, -16.369], [-3.933, 7.557, -16.594], [-3.097, 3.13, -16.128], [-0.585, 1.009, -16.106], [-4.108, 9.572, -15.009], [-1.711, 7.948, -15.027], [0.933, 6.465, -14.791], [-3.617, 5.568, -14.916], [-6.05, 7.228, -14.649], [-0.794, 3.032, -14.367], [-1.319, 5.694, -13.336], [1.66, 4.456, -13.321], [-1.861, 9.924, -13.264], [-2.828, 2.558, -12.265], [-4.015, 7.537, -12.795], [0.386, 1.513, -12.228], [-3.603, 5.036, -12.135], [-1.485, 7.719, -11.776], [-4.084, 10.074, -11.85], [-0.32, 3.94, -11.65], [1.91, 6.936, -9.932], [-5.906, 7.026, -9.954], [-1.876, 6.974, -9.723], [-3.929, 5.722, -9.79], [0.017, 5.505, -9.722], [-3.937, 11.178, -9.66], [-1.994, 2.68, -7.926], [-5.912, 8.25, -7.918], [-1.911, 8.375, -7.82], [-3.883, 4.214, -7.887], [-3.945, 9.698, -7.796], [-0.017, 4.085, -7.799], [-3.917, 5.62, -5.894], [-1.948, 6.962, -5.902], [-0.01, 0.064, -5.87], [-5.892, 6.945, -5.914], [-0.001, 5.593, -5.883], [1.947, 6.951, -5.915], [-3.93, 4.171, -3.931], [-1.965, 8.293, -3.931], [-3.93, 9.732, -3.931], [-5.896, 8.293, -3.931], [0.0, 4.171, -3.931], [-1.965, 2.732, -3.931], [-3.93, 5.61, -1.965], [-1.965, 6.951, -1.965], [0.0, 0.049, -1.965], [-5.896, 6.951, -1.965], [0.0, 5.61, -1.965], [1.965, 6.951, -1.965], [-3.93, 4.171, 0.0], [-1.965, 8.293, 0.0], [-3.93, 9.732, 0.0], [-5.896, 8.293, 0.0], [0.0, 4.171, 0.0], [-1.965, 2.732, 0.0], [-3.93, 5.61, 1.965], [-1.965, 6.951, 1.965], [0.0, 0.049, 1.965], [-5.896, 6.951, 1.965], [0.0, 5.61, 1.965], [1.965, 6.951, 1.965], [-3.93, 4.171, 3.931], [-1.965, 8.293, 3.931], [-3.93, 9.732, 3.931], [-5.896, 8.293, 3.931], [0.0, 4.171, 3.931], [-1.965, 2.732, 3.931], [-3.935, 5.599, 5.897], [-1.966, 6.932, 5.867], [-0.011, 0.026, 5.91], [-5.907, 6.93, 5.886], [0.005, 5.599, 5.909], [1.967, 6.947, 5.895], [-3.934, 4.172, 7.883], [-3.952, 9.697, 7.894], [0.013, 4.18, 7.918], [-1.962, 8.299, 7.778], [-1.956, 2.748, 7.829], [-5.919, 8.268, 7.829], [-1.958, 6.903, 9.692], [-3.965, 5.621, 9.852], [-3.963, 11.087, 9.901], [-5.961, 6.894, 9.775], [0.052, 5.625, 9.905], [2.002, 6.961, 9.79], [-1.946, 8.29, 11.51], [-1.911, 2.884, 11.589], [-5.98, 8.184, 11.72], [-3.93, 4.273, 11.876], [-4.001, 9.646, 11.944], [0.052, 4.354, 12.029], [-2.012, 7.099, 13.539], [-6.302, 6.536, 13.537], [-1.747, 2.045, 13.799], [-1.737, 9.658, 14.062], [-2.255, 4.588, 14.248], [3.207, 5.394, 14.298], [0.555, 3.072, 14.527], [0.069, 7.038, 14.962], [-4.217, 7.171, 14.819], [-6.592, 6.16, 16.132], [-4.104, 4.327, 16.284], [-1.618, 2.593, 16.353], [-5.141, 9.02, 16.386], [0.196, 4.98, 16.518], [-2.196, 6.646, 16.547], [-2.628, 9.305, 17.574], [0.663, 2.771, 17.981], [-1.982, 4.598, 18.12], [2.633, 5.714, 17.76], [-4.577, 6.544, 17.962], [-0.008, 7.498, 18.032], [0.381, 5.166, 19.604], [-4.87, 8.96, 19.487], [-2.282, 7.064, 19.599], [-1.641, 2.262, 19.64], [-6.933, 5.988, 19.535], [-4.353, 4.218, 19.588], [0.64, 2.817, 21.236], [-4.612, 6.567, 21.148], [-1.979, 4.673, 21.289], [2.618, 5.613, 21.234], [-2.649, 9.316, 21.107], [0.009, 7.459, 21.242], [0.287, 5.1, 22.814], [-5.028, 8.833, 22.829], [-2.29, 6.93, 22.79], [-1.544, 2.455, 22.958], [-6.891, 6.138, 22.837], [-4.248, 4.261, 22.776]]}, "structure_relaxed_in_r2scan": {"lattice_angstrom": [[3.93, 5.561, 0.0], [-7.861, 5.561, 0.0], [1.254, 1.717, 40.989]], "species": ["Sc", "Sc", "Sc", "Sc", "Sc", "Sc", "Pd", "Pd", "Pd", "Pd", "Pd", "Pd", "Sc", "Sc", "Sc", "Sc", "Sc", "Sc", "As", "P", "As", "As", "P", "P", "P", "Ga", "Ga", "Ga", "Ga", "Ga", "Ga", "As", "As", "As", "Ga", "P", "Ga", "P", "Ga", "P", "As", "Ga", "As", "Ga", "As", "Ga", "Ga", "P", "Ga", "P", "Ga", "P", "As", "Ga", "As", "Ga", "As", "Ga", "Ga", "P", "Ga", "P", "Ga", "P", "As", "Ga", "As", "Ga", "As", "Ga", "Ga", "P", "Ga", "P", "Ga", "P", "As", "As", "As", "Ga", "Ga", "Ga", "P", "Ga", "Ga", "P", "Ga", "P", "Ga", "Ga", "Ga", "As", "As", "As", "P", "P", "P", "Sc", "Sc", "Sc", "Sc", "Sc", "Sc", "Pd", "Pd", "Pd", "Pd", "Pd", "Pd", "Sc", "Sc", "Sc", "Sc", "Sc", "Sc", "Pd", "Pd", "Pd", "Pd", "Pd", "Pd", "Sc", "Sc", "Sc", "Sc", "Sc", "Sc", "Pd", "Pd", "Pd", "Pd", "Pd", "Pd"], "cartesian_positions_angstrom": [[-1.147, 5.832, -16.552], [-5.832, 4.799, -16.496], [1.211, 3.813, -16.391], [-3.968, 7.533, -16.691], [-3.042, 3.178, -16.122], [-0.606, 0.962, -16.076], [-4.123, 9.476, -15.061], [-1.717, 7.931, -15.085], [0.907, 6.594, -14.748], [-3.615, 5.632, -14.985], [-6.035, 7.2, -14.687], [-0.762, 2.961, -14.35], [-1.338, 5.656, -13.366], [1.693, 4.546, -13.402], [-1.819, 9.887, -13.301], [-2.801, 2.57, -12.236], [-3.983, 7.526, -12.783], [0.438, 1.519, -12.301], [-3.606, 5.033, -12.068], [-1.469, 7.683, -11.78], [-4.06, 10.077, -11.858], [-0.244, 3.948, -11.662], [1.898, 6.934, -9.903], [-5.917, 7.041, -9.939], [-1.894, 6.973, -9.722], [-3.957, 5.729, -9.758], [-0.0, 5.502, -9.738], [-3.943, 11.206, -9.68], [-2.001, 2.672, -7.91], [-5.917, 8.266, -7.912], [-1.928, 8.372, -7.824], [-3.893, 4.209, -7.862], [-3.949, 9.714, -7.808], [-0.029, 4.094, -7.791], [-3.925, 5.628, -5.889], [-1.955, 6.969, -5.897], [-0.009, 0.064, -5.879], [-5.894, 6.954, -5.908], [-0.01, 5.6, -5.886], [1.945, 6.946, -5.899], [-3.93, 4.171, -3.931], [-1.965, 8.293, -3.931], [-3.93, 9.732, -3.931], [-5.896, 8.293, -3.931], [0.0, 4.171, -3.931], [-1.965, 2.732, -3.931], [-3.93, 5.61, -1.965], [-1.965, 6.951, -1.965], [0.0, 0.049, -1.965], [-5.896, 6.951, -1.965], [0.0, 5.61, -1.965], [1.965, 6.951, -1.965], [-3.93, 4.171, 0.0], [-1.965, 8.293, 0.0], [-3.93, 9.732, 0.0], [-5.896, 8.293, 0.0], [0.0, 4.171, 0.0], [-1.965, 2.732, 0.0], [-3.93, 5.61, 1.965], [-1.965, 6.951, 1.965], [0.0, 0.049, 1.965], [-5.896, 6.951, 1.965], [0.0, 5.61, 1.965], [1.965, 6.951, 1.965], [-3.93, 4.171, 3.931], [-1.965, 8.293, 3.931], [-3.93, 9.732, 3.931], [-5.896, 8.293, 3.931], [0.0, 4.171, 3.931], [-1.965, 2.732, 3.931], [-3.935, 5.598, 5.901], [-1.965, 6.936, 5.864], [-0.009, 0.03, 5.905], [-5.904, 6.933, 5.872], [0.004, 5.603, 5.906], [1.968, 6.95, 5.883], [-3.937, 4.173, 7.879], [-3.95, 9.702, 7.87], [0.01, 4.185, 7.897], [-1.965, 8.291, 7.79], [-1.959, 2.748, 7.82], [-5.92, 8.273, 7.812], [-1.96, 6.898, 9.7], [-3.968, 5.62, 9.858], [-3.957, 11.1, 9.875], [-5.954, 6.908, 9.742], [0.051, 5.63, 9.886], [2.0, 6.96, 9.763], [-1.953, 8.274, 11.544], [-1.923, 2.883, 11.575], [-5.988, 8.197, 11.69], [-3.947, 4.257, 11.864], [-3.991, 9.648, 11.869], [0.036, 4.351, 11.983], [-2.079, 7.142, 13.612], [-6.224, 6.622, 13.52], [-1.793, 2.114, 13.804], [-1.768, 9.702, 14.132], [-2.346, 4.641, 14.243], [3.248, 5.49, 14.12], [0.565, 3.129, 14.51], [0.046, 7.042, 15.035], [-4.268, 7.289, 15.003], [-6.685, 5.853, 16.183], [-4.113, 4.29, 16.343], [-1.576, 2.714, 16.332], [-5.088, 9.339, 16.233], [0.215, 5.007, 16.55], [-2.232, 6.546, 16.606], [-2.634, 9.214, 17.658], [0.758, 2.851, 17.92], [-1.976, 4.558, 18.183], [2.684, 5.839, 17.742], [-4.612, 6.5, 18.023], [0.008, 7.481, 18.087], [0.449, 5.2, 19.632], [-4.816, 9.06, 19.468], [-2.237, 7.066, 19.663], [-1.669, 2.184, 19.738], [-6.973, 5.98, 19.605], [-4.375, 4.19, 19.625], [0.654, 2.819, 21.212], [-4.596, 6.587, 21.191], [-1.958, 4.619, 21.319], [2.634, 5.594, 21.361], [-2.65, 9.309, 21.188], [-0.006, 7.421, 21.33], [0.258, 5.037, 22.884], [-5.128, 8.781, 22.97], [-2.308, 6.817, 22.841], [-1.448, 2.512, 23.053], [-6.836, 6.18, 22.868], [-4.226, 4.322, 22.811]]}}, {"contact_face": "(110)", "contact_strains_percent": [-2.5, -2.5], "area_angstrom2": 43.7, "formula": "As14Ga26P14Pd16Sc19", "electron_barrier_eV": 0.71, "hole_barrier_eV": 1.1, "interface_energy_J_per_m2": 0.11, "rough_electron_barriers_at_the_semiconductors_upper_and_lower_faces_from_the_field_in_its_middle_eV": [0.88, 0.53], "k_mesh": [6, 4, 1], "largest_force_eV_per_angstrom": 0.085, "relaxation_settled": true, "thickest_mixed_layer_angstrom": 2.1, "contact_atoms": 35, "contact_atoms_over_3.6_angstrom_from_the_semiconductors": 19, "structure_from_the_learned_potential": {"lattice_angstrom": [[0.0, 5.561, 0.0], [-7.861, 0.0, 0.0], [0.09, 1.145, 40.383]], "species": ["Pd", "Pd", "Sc", "Sc", "Sc", "Pd", "Ga", "Pd", "As", "As", "Sc", "Sc", "Sc", "P", "Ga", "P", "Ga", "Ga", "As", "Ga", "As", "Ga", "P", "Ga", "P", "As", "Ga", "As", "Ga", "Ga", "P", "Ga", "P", "As", "Ga", "As", "Ga", "Ga", "P", "Ga", "P", "As", "Ga", "As", "Ga", "Ga", "P", "Ga", "P", "As", "As", "Ga", "Ga", "Ga", "Ga", "P", "P", "Ga", "As", "As", "Ga", "P", "Sc", "Ga", "P", "Sc", "Sc", "Sc", "Pd", "Pd", "Pd", "Pd", "Pd", "Pd", "Sc", "Sc", "Sc", "Sc", "Sc", "Sc", "Pd", "Pd", "Pd", "Sc", "Sc", "Sc", "Pd", "Pd", "Pd"], "cartesian_positions_angstrom": [[-5.905, 1.118, -14.978], [-0.817, 4.618, -14.916], [-3.371, 5.473, -14.875], [-0.757, 1.824, -14.789], [-5.974, 3.905, -14.553], [-3.364, 2.69, -14.491], [-7.514, 5.524, -12.697], [-2.204, 0.631, -12.696], [-7.185, 2.554, -12.585], [-4.1, 4.316, -12.256], [-4.826, 1.461, -12.274], [-1.688, 3.352, -12.028], [-6.188, 4.02, -10.576], [-2.104, 1.647, -9.925], [-0.265, 5.811, -10.108], [-5.924, 1.413, -9.751], [-3.885, 5.662, -9.773], [-1.935, 2.725, -7.83], [-7.854, 4.196, -8.0], [-5.897, 2.69, -7.754], [-3.923, 4.157, -7.851], [-3.925, 0.062, -5.876], [-5.904, 1.36, -5.855], [0.005, 0.007, -5.928], [-1.95, 1.375, -5.901], [-3.93, 4.171, -3.931], [-5.896, 2.732, -3.931], [0.0, 4.171, -3.931], [-1.965, 2.732, -3.931], [-3.93, 0.049, -1.965], [-5.896, 1.39, -1.965], [0.0, 0.049, -1.965], [-1.965, 1.39, -1.965], [-3.93, 4.171, 0.0], [-5.896, 2.732, 0.0], [0.0, 4.171, 0.0], [-1.965, 2.732, 0.0], [-3.93, 0.049, 1.965], [-5.896, 1.39, 1.965], [0.0, 0.049, 1.965], [-1.965, 1.39, 1.965], [-3.93, 4.171, 3.931], [-5.896, 2.732, 3.931], [0.0, 4.171, 3.931], [-1.965, 2.732, 3.931], [-3.941, 0.041, 5.893], [-5.9, 1.387, 5.909], [0.004, 0.039, 5.897], [-1.968, 1.376, 5.881], [-3.944, 4.162, 7.866], [-7.857, 4.158, 7.876], [-1.972, 2.739, 7.814], [-5.898, 2.721, 7.882], [-3.97, 5.58, 9.839], [-7.828, 5.597, 9.837], [-1.967, 1.323, 9.724], [-5.903, 1.407, 9.889], [-2.056, 2.711, 11.552], [-3.99, 4.232, 11.869], [-0.013, 4.203, 11.843], [-5.872, 2.685, 11.927], [-1.777, 1.637, 13.67], [-2.243, 4.466, 13.793], [-7.662, 5.787, 13.842], [-5.67, 1.483, 14.013], [-3.315, 1.347, 15.787], [-0.482, 2.772, 15.83], [-5.819, 4.977, 15.852], [-0.736, 5.528, 16.243], [-5.804, 2.292, 16.312], [-3.231, 4.066, 16.316], [-1.914, 2.057, 18.202], [-7.16, 3.912, 18.338], [-4.558, 0.314, 18.3], [-7.171, 1.131, 18.454], [-1.928, 4.86, 18.506], [-4.534, 3.077, 18.534], [-3.242, 1.184, 20.788], [-0.618, 3.01, 20.778], [-5.876, 4.889, 20.804], [-3.245, 3.964, 20.944], [-0.611, 0.222, 20.899], [-5.868, 2.117, 20.864], [-1.929, 4.835, 23.218], [-7.176, 1.195, 23.217], [-4.543, 3.132, 23.291], [-1.958, 2.064, 23.146], [-7.168, 4.01, 23.303], [-4.576, 0.319, 23.104]]}, "structure_relaxed_in_r2scan": {"lattice_angstrom": [[0.0, 5.561, 0.0], [-7.861, 0.0, 0.0], [0.082, 1.16, 40.362]], "species": ["Pd", "Pd", "Sc", "Sc", "Sc", "Pd", "Ga", "Pd", "As", "As", "Sc", "Sc", "Sc", "P", "Ga", "P", "Ga", "Ga", "As", "Ga", "As", "Ga", "P", "Ga", "P", "As", "Ga", "As", "Ga", "Ga", "P", "Ga", "P", "As", "Ga", "As", "Ga", "Ga", "P", "Ga", "P", "As", "Ga", "As", "Ga", "Ga", "P", "Ga", "P", "As", "As", "Ga", "Ga", "Ga", "Ga", "P", "P", "Ga", "As", "As", "Ga", "P", "Sc", "Ga", "P", "Sc", "Sc", "Sc", "Pd", "Pd", "Pd", "Pd", "Pd", "Pd", "Sc", "Sc", "Sc", "Sc", "Sc", "Sc", "Pd", "Pd", "Pd", "Sc", "Sc", "Sc", "Pd", "Pd", "Pd"], "cartesian_positions_angstrom": [[-5.917, 1.098, -14.968], [-0.768, 4.61, -14.882], [-3.34, 5.49, -14.861], [-0.741, 1.826, -14.858], [-5.931, 3.89, -14.569], [-3.338, 2.703, -14.517], [-7.414, 5.497, -12.712], [-2.098, 0.664, -12.731], [-7.173, 2.54, -12.612], [-4.052, 4.31, -12.261], [-4.809, 1.408, -12.285], [-1.664, 3.359, -12.077], [-6.159, 4.005, -10.635], [-2.116, 1.645, -9.942], [-0.301, 5.752, -10.125], [-5.97, 1.418, -9.76], [-3.918, 5.698, -9.755], [-1.969, 2.74, -7.851], [-7.886, 4.22, -7.975], [-5.942, 2.699, -7.77], [-3.959, 4.165, -7.856], [-3.937, 0.059, -5.893], [-5.915, 1.37, -5.846], [-0.012, 0.018, -5.932], [-1.967, 1.387, -5.896], [-3.93, 4.171, -3.931], [-5.896, 2.732, -3.931], [0.0, 4.171, -3.931], [-1.965, 2.732, -3.931], [-3.93, 0.049, -1.965], [-5.896, 1.39, -1.965], [0.0, 0.049, -1.965], [-1.965, 1.39, -1.965], [-3.93, 4.171, 0.0], [-5.896, 2.732, 0.0], [0.0, 4.171, 0.0], [-1.965, 2.732, 0.0], [-3.93, 0.049, 1.965], [-5.896, 1.39, 1.965], [0.0, 0.049, 1.965], [-1.965, 1.39, 1.965], [-3.93, 4.171, 3.931], [-5.896, 2.732, 3.931], [0.0, 4.171, 3.931], [-1.965, 2.732, 3.931], [-3.937, 0.042, 5.903], [-5.896, 1.39, 5.902], [0.005, 0.043, 5.905], [-1.966, 1.381, 5.877], [-3.94, 4.168, 7.866], [-7.854, 4.165, 7.871], [-1.967, 2.736, 7.826], [-5.897, 2.723, 7.887], [-3.961, 5.595, 9.848], [-7.824, 5.592, 9.853], [-1.956, 1.333, 9.738], [-5.898, 1.412, 9.878], [-2.027, 2.741, 11.572], [-3.971, 4.239, 11.848], [0.008, 4.203, 11.86], [-5.847, 2.682, 11.942], [-1.78, 1.641, 13.677], [-2.268, 4.539, 13.841], [-7.646, 5.832, 13.848], [-5.613, 1.442, 14.004], [-3.363, 1.387, 15.822], [-0.528, 2.783, 15.895], [-5.806, 4.955, 15.876], [-0.696, 5.529, 16.232], [-5.872, 2.279, 16.316], [-3.21, 4.085, 16.314], [-1.928, 2.03, 18.239], [-7.166, 3.917, 18.355], [-4.543, 0.323, 18.314], [-7.166, 1.128, 18.478], [-1.929, 4.838, 18.515], [-4.559, 3.084, 18.528], [-3.242, 1.186, 20.775], [-0.612, 3.019, 20.795], [-5.864, 4.905, 20.801], [-3.252, 3.956, 20.888], [-0.616, 0.223, 20.85], [-5.858, 2.138, 20.878], [-1.954, 4.85, 23.192], [-7.174, 1.178, 23.191], [-4.537, 3.106, 23.269], [-1.949, 2.065, 23.131], [-7.162, 3.998, 23.216], [-4.571, 0.306, 23.144]]}}, {"contact_face": "(110)", "contact_strains_percent": [3.4, 3.4], "area_angstrom2": 65.6, "formula": "As21Ga43P25Pd23Sc25", "electron_barrier_eV": 0.88, "hole_barrier_eV": 0.93, "interface_energy_J_per_m2": 0.09, "rough_electron_barriers_at_the_semiconductors_upper_and_lower_faces_from_the_field_in_its_middle_eV": [0.8, 0.96], "k_mesh": [4, 4, 1], "largest_force_eV_per_angstrom": 0.067, "relaxation_settled": true, "thickest_mixed_layer_angstrom": 2.9, "contact_atoms": 48, "contact_atoms_over_3.6_angstrom_from_the_semiconductors": 19, "structure_from_the_learned_potential": {"lattice_angstrom": [[3.93, 5.561, 0.0], [-7.861, 5.561, 0.0], [2.218, -3.085, 42.463]], "species": ["Pd", "Pd", "Pd", "Sc", "Sc", "Sc", "Sc", "Pd", "P", "P", "P", "Pd", "Pd", "Sc", "Sc", "Sc", "Sc", "P", "Pd", "Pd", "Ga", "Ga", "As", "Ga", "As", "Ga", "As", "Ga", "P", "P", "Ga", "Ga", "P", "Ga", "Ga", "Ga", "Ga", "As", "As", "As", "Ga", "P", "Ga", "P", "Ga", "P", "As", "Ga", "As", "Ga", "As", "Ga", "Ga", "P", "Ga", "P", "Ga", "P", "As", "Ga", "As", "Ga", "As", "Ga", "Ga", "P", "Ga", "P", "Ga", "P", "As", "Ga", "As", "Ga", "As", "Ga", "Ga", "P", "Ga", "P", "Ga", "P", "As", "As", "As", "Ga", "Ga", "Ga", "P", "Ga", "Ga", "P", "Ga", "P", "Ga", "Ga", "As", "As", "As", "Ga", "P", "Sc", "Ga", "P", "Sc", "P", "Sc", "Sc", "Sc", "Pd", "Pd", "Pd", "Ga", "Pd", "Sc", "Sc", "Pd", "Sc", "Pd", "Sc", "Pd", "Sc", "Pd", "Sc", "Pd", "Sc", "Pd", "Sc", "Pd", "Sc", "Pd", "Sc", "Pd", "Sc", "Pd", "Sc", "Pd"], "cartesian_positions_angstrom": [[-5.263, 7.622, -18.135], [0.95, 7.566, -17.667], [-1.373, 4.916, -17.698], [-2.564, 7.943, -17.625], [-0.219, 2.187, -18.032], [1.772, 4.83, -17.525], [-4.278, 4.962, -17.316], [-3.089, 10.79, -17.83], [-4.031, 9.714, -15.871], [-0.58, 8.062, -15.912], [-0.063, 3.677, -15.928], [-2.502, 6.326, -15.524], [3.07, 6.529, -15.706], [-5.637, 7.705, -15.448], [0.18, 5.816, -14.57], [-2.502, 3.574, -14.688], [-2.246, 8.895, -14.126], [2.109, 6.896, -13.463], [-4.616, 5.773, -13.798], [0.202, 2.759, -13.599], [-7.192, 5.845, -13.706], [-2.273, 6.261, -13.012], [-0.424, 4.71, -12.079], [-5.595, 7.84, -12.287], [-4.072, 4.121, -11.939], [-1.98, 2.82, -11.632], [-4.004, 9.745, -11.894], [-2.103, 8.235, -11.441], [-5.86, 6.981, -9.98], [2.013, 6.977, -9.77], [0.02, 5.672, -9.846], [-3.994, 5.537, -9.848], [-2.017, 6.889, -9.599], [-3.873, 11.18, -9.887], [-5.87, 8.284, -7.946], [-1.954, 2.747, -7.816], [-1.992, 8.297, -7.723], [0.028, 4.164, -7.925], [-3.949, 4.138, -7.857], [-3.926, 9.753, -7.891], [-3.946, 5.6, -5.898], [-1.964, 6.912, -5.84], [0.002, 0.051, -5.901], [-5.895, 6.964, -5.94], [0.02, 5.588, -5.914], [1.971, 6.95, -5.882], [-3.93, 4.171, -3.931], [-1.965, 8.293, -3.931], [-3.93, 9.732, -3.931], [-5.896, 8.293, -3.931], [0.0, 4.171, -3.931], [-1.965, 2.732, -3.931], [-3.93, 5.61, -1.965], [-1.965, 6.951, -1.965], [0.0, 0.049, -1.965], [-5.896, 6.951, -1.965], [0.0, 5.61, -1.965], [1.965, 6.951, -1.965], [-3.93, 4.171, 0.0], [-1.965, 8.293, 0.0], [-3.93, 9.732, 0.0], [-5.896, 8.293, 0.0], [0.0, 4.171, 0.0], [-1.965, 2.732, 0.0], [-3.93, 5.61, 1.965], [-1.965, 6.951, 1.965], [0.0, 0.049, 1.965], [-5.896, 6.951, 1.965], [0.0, 5.61, 1.965], [1.965, 6.951, 1.965], [-3.93, 4.171, 3.931], [-1.965, 8.293, 3.931], [-3.93, 9.732, 3.931], [-5.896, 8.293, 3.931], [0.0, 4.171, 3.931], [-1.965, 2.732, 3.931], [-3.927, 5.606, 5.911], [-1.963, 6.963, 5.93], [-0.0, 0.03, 5.902], [-5.903, 6.939, 5.885], [-0.016, 5.6, 5.896], [1.958, 6.923, 5.854], [-3.932, 9.701, 7.876], [-0.033, 4.155, 7.862], [-3.914, 4.198, 7.91], [-1.989, 2.721, 7.77], [-5.916, 8.295, 7.825], [-1.939, 8.304, 7.918], [1.918, 6.886, 9.664], [-3.982, 11.129, 9.838], [-0.042, 5.575, 9.845], [-5.902, 6.873, 9.743], [-3.869, 5.61, 9.921], [-1.938, 7.018, 9.957], [-2.093, 2.664, 11.545], [-5.889, 8.195, 11.627], [-0.085, 4.082, 11.806], [-3.962, 9.775, 11.88], [-3.842, 4.348, 12.0], [-1.89, 8.41, 11.979], [1.669, 6.795, 13.364], [-1.797, 5.182, 13.714], [-0.122, 0.37, 13.803], [-5.865, 7.02, 13.753], [1.569, 4.204, 14.005], [-1.78, 7.664, 14.263], [-5.701, 4.585, 15.239], [-4.02, 7.51, 15.587], [-2.124, 1.856, 15.771], [0.81, 1.961, 15.918], [-4.414, 10.239, 15.971], [-3.024, 4.673, 16.044], [-0.282, 4.45, 16.087], [-4.988, 6.04, 17.846], [1.862, 3.393, 17.912], [-1.92, 6.178, 17.872], [0.938, 6.084, 18.044], [0.046, 0.539, 18.11], [-2.902, 8.906, 17.995], [-3.987, 3.375, 18.124], [-1.052, 3.099, 18.125], [-4.067, 7.534, 20.112], [2.775, 4.651, 20.31], [-0.16, 4.638, 20.328], [-1.126, 7.438, 20.148], [-6.018, 4.706, 20.33], [0.909, 1.991, 20.341], [-2.03, 1.786, 20.278], [-3.035, 4.965, 20.11], [-2.03, 6.248, 22.435], [-3.247, 8.823, 22.472], [1.831, 3.304, 22.667], [0.86, 6.186, 22.63], [-3.868, 3.298, 22.258], [-4.926, 6.231, 22.417], [-0.158, 0.523, 22.597], [-1.022, 3.149, 22.631]]}, "structure_relaxed_in_r2scan": {"lattice_angstrom": [[3.93, 5.561, 0.0], [-7.861, 5.561, 0.0], [2.39, -2.985, 42.379]], "species": ["Pd", "Pd", "Pd", "Sc", "Sc", "Sc", "Sc", "Pd", "P", "P", "P", "Pd", "Pd", "Sc", "Sc", "Sc", "Sc", "P", "Pd", "Pd", "Ga", "Ga", "As", "Ga", "As", "Ga", "As", "Ga", "P", "P", "Ga", "Ga", "P", "Ga", "Ga", "Ga", "Ga", "As", "As", "As", "Ga", "P", "Ga", "P", "Ga", "P", "As", "Ga", "As", "Ga", "As", "Ga", "Ga", "P", "Ga", "P", "Ga", "P", "As", "Ga", "As", "Ga", "As", "Ga", "Ga", "P", "Ga", "P", "Ga", "P", "As", "Ga", "As", "Ga", "As", "Ga", "Ga", "P", "Ga", "P", "Ga", "P", "As", "As", "As", "Ga", "Ga", "Ga", "P", "Ga", "Ga", "P", "Ga", "P", "Ga", "Ga", "As", "As", "As", "Ga", "P", "Sc", "Ga", "P", "Sc", "P", "Sc", "Sc", "Sc", "Pd", "Pd", "Pd", "Ga", "Pd", "Sc", "Sc", "Pd", "Sc", "Pd", "Sc", "Pd", "Sc", "Pd", "Sc", "Pd", "Sc", "Pd", "Sc", "Pd", "Sc", "Pd", "Sc", "Pd", "Sc", "Pd", "Sc", "Pd"], "cartesian_positions_angstrom": [[-5.356, 7.518, -18.027], [0.578, 7.366, -17.706], [-1.46, 4.873, -17.748], [-2.54, 7.778, -17.711], [-0.549, 2.001, -17.736], [1.452, 4.747, -17.555], [-4.381, 4.913, -17.332], [-3.088, 10.819, -17.675], [-4.314, 9.279, -16.382], [-0.709, 8.15, -15.852], [-0.225, 3.7, -15.857], [-2.449, 6.215, -15.561], [3.102, 5.924, -15.426], [-5.95, 7.495, -15.432], [0.141, 5.849, -14.606], [-2.615, 3.58, -14.605], [-2.744, 8.782, -14.32], [2.037, 6.913, -13.487], [-4.559, 5.78, -13.787], [0.109, 2.728, -13.512], [-7.044, 5.85, -13.447], [-2.265, 6.267, -13.015], [-0.337, 4.794, -12.091], [-5.577, 7.842, -12.316], [-3.96, 4.135, -11.897], [-1.862, 2.849, -11.61], [-3.964, 9.717, -11.81], [-2.0, 8.276, -11.537], [-5.802, 6.993, -9.973], [2.067, 6.987, -9.754], [0.05, 5.704, -9.849], [-3.906, 5.571, -9.847], [-1.957, 6.951, -9.638], [-3.822, 11.209, -9.836], [-5.837, 8.287, -7.95], [-1.911, 2.763, -7.813], [-1.949, 8.318, -7.745], [0.066, 4.187, -7.922], [-3.902, 4.163, -7.855], [-3.893, 9.763, -7.866], [-3.922, 5.611, -5.899], [-1.942, 6.93, -5.849], [0.026, 0.06, -5.895], [-5.872, 6.974, -5.931], [0.039, 5.599, -5.917], [1.994, 6.961, -5.879], [-3.93, 4.171, -3.931], [-1.965, 8.293, -3.931], [-3.93, 9.732, -3.931], [-5.896, 8.293, -3.931], [0.0, 4.171, -3.931], [-1.965, 2.732, -3.931], [-3.93, 5.61, -1.965], [-1.965, 6.951, -1.965], [0.0, 0.049, -1.965], [-5.896, 6.951, -1.965], [0.0, 5.61, -1.965], [1.965, 6.951, -1.965], [-3.93, 4.171, 0.0], [-1.965, 8.293, 0.0], [-3.93, 9.732, 0.0], [-5.896, 8.293, 0.0], [0.0, 4.171, 0.0], [-1.965, 2.732, 0.0], [-3.93, 5.61, 1.965], [-1.965, 6.951, 1.965], [0.0, 0.049, 1.965], [-5.896, 6.951, 1.965], [0.0, 5.61, 1.965], [1.965, 6.951, 1.965], [-3.93, 4.171, 3.931], [-1.965, 8.293, 3.931], [-3.93, 9.732, 3.931], [-5.896, 8.293, 3.931], [0.0, 4.171, 3.931], [-1.965, 2.732, 3.931], [-3.913, 5.605, 5.913], [-1.948, 6.959, 5.913], [0.017, 0.041, 5.897], [-5.882, 6.949, 5.884], [0.005, 5.6, 5.905], [1.975, 6.938, 5.869], [-3.898, 9.726, 7.866], [0.009, 4.168, 7.882], [-3.896, 4.195, 7.91], [-1.956, 2.733, 7.796], [-5.874, 8.304, 7.825], [-1.924, 8.299, 7.887], [1.977, 6.908, 9.703], [-3.908, 11.16, 9.836], [0.015, 5.584, 9.882], [-5.853, 6.92, 9.753], [-3.865, 5.614, 9.92], [-1.915, 6.981, 9.882], [-1.989, 2.672, 11.6], [-5.833, 8.257, 11.652], [0.011, 4.154, 11.876], [-3.887, 9.809, 11.862], [-3.848, 4.291, 11.976], [-1.877, 8.32, 11.86], [1.948, 6.965, 13.542], [-1.824, 4.767, 13.892], [0.044, 0.37, 13.874], [-5.764, 7.081, 13.726], [1.705, 4.295, 14.156], [-1.757, 7.392, 14.05], [-5.445, 4.434, 14.578], [-3.932, 7.354, 15.559], [-3.399, 1.73, 15.596], [0.808, 2.104, 15.817], [-3.944, 10.039, 15.89], [-3.221, 4.642, 16.069], [-0.242, 4.532, 16.212], [-5.119, 6.155, 17.926], [1.866, 3.363, 17.862], [-1.989, 6.089, 17.992], [0.864, 6.064, 18.098], [-0.164, 0.597, 17.923], [-3.013, 8.751, 18.099], [-4.137, 3.473, 18.201], [-1.537, 2.863, 17.6], [-4.123, 7.495, 20.175], [2.777, 4.778, 20.218], [-0.118, 4.728, 20.263], [-1.257, 7.453, 20.23], [-6.121, 4.74, 20.272], [0.859, 1.91, 20.192], [-2.04, 1.99, 20.173], [-3.012, 4.997, 20.272], [-2.013, 6.235, 22.509], [-3.226, 8.826, 22.47], [1.805, 3.286, 22.465], [0.89, 6.252, 22.505], [-3.976, 3.344, 22.279], [-5.022, 6.14, 22.472], [-0.17, 0.508, 22.534], [-1.039, 3.142, 22.555]]}}], "notes_on_the_results": {"notes": ["in cells 1, 2, 3 and 4 the two interfaces together are rich in the semiconductor's anions, as the search could choose among a face's endings and add atoms; a real contact with fewer to draw on could have another barrier", "the chemical potentials given are in the middle of the range that the two crystals allow; the search could add or remove atoms at those, as if from a reservoir, and the interface energy includes what that gained; had the two crystals been their only source, with pure elements left over, the same cells would give about 1.0 J/m², or less if those elements reacted in turn", "in 3 of its 4 cells the two crystals have mixed, so the interface isn't abrupt: the barrier there is that of the mixed layer found, and not of the contact's own crystal and face, and the interface energy includes the heat of that reaction, as far as this thin cell and short search let it go"]}, "run_times": ["structure search with the learned potential PET-MAD, 5 runs (89 to 184 atoms): 355 to 992 s each on 16 vCPUs (AMD EPYC, Intel Xeon).", "r²SCAN relaxation in our DFT code, 4 runs (89 to 184 atoms): 47 to 1,135 s each on 16 vCPUs (AMD EPYC, Intel Xeon).", "r²SCAN single point in our DFT code (184 atoms): 230 s on 60 vCPUs (AMD EPYC).", "r²SCAN single point in our DFT code, 3 runs (89 to 137 atoms): 108 to 199 s each on 16 vCPUs (AMD EPYC)."]}